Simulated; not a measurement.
{"formula": "NiCo2O4", "space_group": "Imma", "property": "band gap and magnetic moments under pressure", "method": {"name": "r²SCAN+U (U = 2.4 eV on Ni and 2.3 eV on Co), from cells of slightly less and more volume with the shape and atoms relaxed, at 0 K", "program": "dft", "known_error": "In our tests of r²SCAN on nine mostly stiff crystals without moments, the gap's dE/d ln V was on average 1.0 eV from the measured one and its dE/dP 7 meV per GPa, though a soft crystal's error per GPa can be many times that, and those tests say nothing of a magnet's slopes."}, "notes": ["The remaining notes are on the crystal's structure and ground state.", "In our tests on oxides of divalent Mn or Ni, the gap in r²SCAN with a U was mostly too narrow, by up to 1.8 eV.", "r²SCAN+U can choose the wrong magnetic order, or give one to a crystal that really has none."], "caution": "Some of these results are doubtful; see the notes after them.", "values": {"gap_slope_with_pressure_meV_per_GPa": null, "gap_slope_with_log_volume_eV": null, "least_direct_gap_slope_with_log_volume_eV": 1.17, "log_moment_slope_with_log_volume": 1.39, "hydrostatic_bulk_modulus_GPa": 206}, "structure": {"cell": {"a": 5.682, "b": 5.911, "c": 7.805}, "sites": [["Ni", "4e", 0, 0.25, 0.6383], ["Co", "4a", 0, 0, 0], ["Co", "4c", 0.25, 0.25, 0.25], ["O", "8h", 0, 0.0377, 0.2427], ["O", "8i", 0.2207, 0.25, 0.0058]], "relaxed_in": "r²SCAN+U (U = 2.4 eV on Ni and 2.3 eV on Co)", "starting_structure": "a calculated one from the Materials Project"}, "ground_state": {"method": "r²SCAN+U", "program": "dft", "energy_above_hull_meV_per_atom": 20, "band_gap_eV": 2.24, "magnetic_order": "antiferromagnetic"}, "notes_on_the_results": {"notes": ["With 2% less and more volume (steps of 0.02 in ln V), and the shape and atoms relaxed, in the same magnetic order, the pressure changes by +4.27 and −3.97 GPa, which is a bulk modulus of 206 GPa. Each 1% of volume changes a by 0.27%, b by 0.14% and c by 0.59%.", "The r²SCAN+U gap changes by +1 meV when squeezed and by −11 meV when stretched. Those make no single slope. The squeezed side alone gives a dE/d ln V of −0.07 eV and the stretched side −0.53, and neither counts as a result.", "The least direct gap changes by −22 meV when squeezed and by +24 meV when stretched, so its dE/d ln V is 1.17 eV and its dE/dP is −5.7 meV per GPa.", "The integral of the spin density's size, which is 0.36 μB per atom, changes by −2.50% when squeezed and by +3.06% when stretched, so d ln m/d ln V is 1.39.", "The remaining notes are on the crystal's structure and ground state.", "The crystal's relaxation began in space group P-1 with 14 atoms in the primitive cell, and ended within 0.03 Å of the higher symmetry of space group Imma."]}, "run_times": {"this_property": ["r²SCAN+U relaxation in a fixed cell, 9 runs (28 atoms, 192 k-points, spin-polarised): from 48 s (1 step) to 4.8 min (4 steps) on 16 vCPUs, summing to 22 min.", "r²SCAN+U single point with band energies, 3 runs (28 atoms, 192 k-points, spin-polarised): from 60 s to 88 s (both of those: bands at 60 k-points) on 16 vCPUs (Intel Xeon), summing to 3.6 min.", "Together these used 6.8 vCPU-hours."]}}